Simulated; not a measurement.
{"formula": "C17H18N2O", "space_group": "P2_1", "property": "effective masses", "method": {"name": "r²SCAN+rVV10 without spin–orbit coupling or phonons, as the bare bands' conductivity masses, averaged over each edge's carriers at 300 K", "program": "The DFT code and BoltzTraP2 26.3.1"}, "notes": ["A carrier's mass is the harmonic mean over directions.", "The distance to the next band is the least at one k-point, among the states within 0.1 eV of the edge.", "A density-of-states mass gives the effective density of states at 300 K, and can lie under the conductivity mass where a band isn't parabolic.", "Values are capped at 50 mₑ. A heavier mass is only rough, and the interpolation's noise can make it far too light.", "Coordinates of k are in the reciprocal axes of the conventional cell.", "The remaining notes are on the crystal's structure and ground state.", "In a crystal of molecules, the gap in r²SCAN+rVV10 was typically 35 to 45% narrower than by G₀W₀ in our tests."], "values": {"electron_mass_mₑ": 5.0, "electron_masses_by_direction_mₑ": {"at 12° from a": 2.7, "along b": 8.8, "at 12° from the normal to the ab plane": 9.3}, "electron_density_of_states_mass_mₑ": 6.9, "effective_density_of_conduction_states_at_300_K_per_cm3": 4.5e+20, "conduction_bottom_at": "zone-boundary point k = (0.5, 0, 0)", "distance_to_the_next_conduction_band_eV": 0.0, "hole_mass_mₑ": 14, "hole_masses_by_direction_mₑ": {"along b": 5.5, "at 6° from c": 48, "at 6° from the normal to the bc plane": "over 50"}, "hole_density_of_states_mass_mₑ": 11, "effective_density_of_valence_states_at_300_K_per_cm3": 9e+20, "valence_top_at": "Γ", "distance_to_the_next_valence_band_eV": 0.0}, "structure": {"cell": {"a": 8.869, "b": 8.351, "c": 9.739, "beta": 112.91}, "sites": [["C", "2a", 0.0109, 0, 0.3199], ["C", "2a", 0.0773, 0.0845, 0.9951], ["C", "2a", 0.1107, 0.047, 0.483], ["C", "2a", 0.1488, 0.5863, 0.7537], ["C", "2a", 0.1506, 0.7509, 0.779], ["C", "2a", 0.2681, 0.6858, 0.4406], ["C", "2a", 0.2665, 0.5208, 0.4181], ["C", "2a", 0.288, 0.9719, 0.3536], ["C", "2a", 0.292, 0.0356, 0.5022], ["C", "2a", 0.2964, 0.7916, 0.342], ["C", "2a", 0.291, 0.4581, 0.2961], ["C", "2a", 0.2967, 0.5044, 0.7952], ["C", "2a", 0.2979, 0.8329, 0.8423], ["C", "2a", 0.3197, 0.5626, 0.1976], ["C", "2a", 0.3241, 0.7265, 0.2214], ["C", "2a", 0.4441, 0.5865, 0.8595], ["C", "2a", 0.4455, 0.7504, 0.8833], ["H", "2a", 0.0055, 0.8839, 0.0725], ["H", "2a", 0.014, 0.3701, 0.6874], ["H", "2a", 0.0175, 0.0284, 0.8848], ["H", "2a", 0.0345, 0.8131, 0.7486], ["H", "2a", 0.0792, 0.1689, 0.5028], ["H", "2a", 0.0821, 0.9684, 0.559], ["H", "2a", 0.2482, 0.7307, 0.5367], ["H", "2a", 0.2455, 0.4413, 0.497], ["H", "2a", 0.2845, 0.3301, 0.2756], ["H", "2a", 0.2961, 0.3757, 0.7783], ["H", "2a", 0.2981, 0.9614, 0.8593], ["H", "2a", 0.3494, 0.1535, 0.523], ["H", "2a", 0.3367, 0.5173, 0.1004], ["H", "2a", 0.3473, 0.8053, 0.1434], ["H", "2a", 0.3646, 0.9595, 0.5951], ["H", "2a", 0.3829, 0.0265, 0.3235], ["H", "2a", 0.4383, 0.3114, 0.0661], ["H", "2a", 0.4407, 0.0231, 0.1078], ["O", "2a", 0.1419, 0.2175, 0.0119], ["N", "2a", 0.0707, 0.9887, 0.1029], ["N", "2a", 0.127, 0.0393, 0.2508]], "relaxed_in": "r²SCAN+rVV10", "starting_structure": "a measured one from the Crystallography Open Database"}, "ground_state": {"method": "r²SCAN+rVV10", "program": "dft", "energy_above_hull_meV_per_atom": 181, "magnetic_order": "none"}, "notes_on_the_results": {"notes": ["The valence band comes within 0.02 eV of its top at the zone-boundary point k = (0.5, 0, 0) too.", "Holes, whose edge lies at Γ: 5.52 mₑ along b, 48.3 at 6° from c and 120 at 6° from the normal to the bc plane, with a harmonic mean of 14.3. Their band comes within 0.02 eV of that edge at the zone-boundary point k = (0.5, 0, 0), where the gap counts as direct. Their density-of-states mass, with all bands and valleys, is 10.9 mₑ. At the edge's own wavevector, the next band lies 0.19 eV lower. Among the states within 0.1 eV of the edge, that vertical distance falls to zero."], "on_the_method": {"known_error": "We have no test on crystals of molecules or on bands as narrow as its electrons' and holes', whose masses depend strongly on the functional, and whose real carriers often hop as small polarons."}}, "run_times": {"this_property": ["r²SCAN+rVV10 single point with band energies, 6 runs (76 atoms, 16 k-points): from 28 s (bands at 2 k-points) to 4.2 min (bands at 320 k-points) on 16 vCPUs (Intel Xeon), summing to 15 min.", "BoltzTraP2, band interpolation and Boltzmann transport (76 atoms, 9 bands, 496 irreducible k-points): 4 s on 4 vCPUs (AMD EPYC).", "Together these used 3.9 vCPU-hours."]}}